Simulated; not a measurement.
{"series": "The ions of IrMe₂₋ₙFₙ, in the gas", "what_changes": "the number of Me ligands that F replaces, n", "about": "These values are gathered from the members' own records, and the series may have further members that aren't given here. A pair of members is compared in the methods that have both. The methods disagree on it if two put it in opposite orders, each by more than any stated margin, and it's otherwise too close to tell if one is within that margin. Signs are counted likewise. A percentage is null where the mean size is within the margin. Agreement between methods doesn't show that they're right.", "quantities": [{"quantity": "the vertical ionisation energy, in eV", "methods_and_checks": ["Single points in PySCF, in a triple-zeta basis with diffuse functions (quadruple zeta for CCSD(T)), on ωB97X-D3(BJ) structures, with a shared spin–orbit shift and, unless the value is vertical, zero-point energy. A member may never have been made. The check that follows covers only the members that are marked as within it. On 24 measured vertical ionisation energies of transition metals' compounds (d⁰ and d¹⁰ halides and oxides, metallocenes and two carbonyls), ωB97M-V is off by a mean of 0.22 eV (2.3%), which passes the limit of 5% that was set beforehand, as do its trends."], "members": [{"member": "IrMe2", "ωB97M-V": 7.96, "PBE0-D3(BJ)": 7.88, "r²SCAN-D4": 7.85, "B2GP-PLYP-D3(BJ)": 7.99, "CCSD(T)": 8.02}, {"member": "IrMeF", "note": "IrMeF has 1 further Ir–H contact at a bonding distance (1.93 Å). The quartet of IrMeF lies too close to its doublet to be sure of its spin.", "ωB97M-V": 9.09, "PBE0-D3(BJ)": 9.04, "r²SCAN-D4": 9.01, "B2GP-PLYP-D3(BJ)": 9.19, "CCSD(T)": 9.18}, {"member": "IrF2", "ωB97M-V": 10.76, "PBE0-D3(BJ)": 10.53, "r²SCAN-D4": 10.16, "B2GP-PLYP-D3(BJ)": 10.62, "CCSD(T)": 10.57}], "agreement": {"margin": 0.05, "all methods": {"on_each_member's_sign": {"agree": 3, "disagree": 0}, "on_each_pair's_order": {"agree": 3, "disagree": 0}}, "PBE0-D3(BJ) against ωB97M-V": {"on_each_member's_sign": {"agree": 3, "disagree": 0}, "on_each_pair's_order": {"agree": 3, "disagree": 0}, "mean_difference": -0.12, "mean_absolute_difference_as_percent_of_the_mean_size": 1.3, "mean_absolute_difference_in_changes_between_members_as_percent_of_their_mean_size": 6.4}, "r²SCAN-D4 against ωB97M-V": {"on_each_member's_sign": {"agree": 3, "disagree": 0}, "on_each_pair's_order": {"agree": 3, "disagree": 0}, "mean_difference": -0.263, "mean_absolute_difference_as_percent_of_the_mean_size": 2.8, "mean_absolute_difference_in_changes_between_members_as_percent_of_their_mean_size": 18.6}, "B2GP-PLYP-D3(BJ) against ωB97M-V": {"on_each_member's_sign": {"agree": 3, "disagree": 0}, "on_each_pair's_order": {"agree": 3, "disagree": 0}, "mean_difference": -0.00333, "mean_absolute_difference_as_percent_of_the_mean_size": 1.0, "mean_absolute_difference_in_changes_between_members_as_percent_of_their_mean_size": 8.6}, "CCSD(T) against ωB97M-V": {"on_each_member's_sign": {"agree": 3, "disagree": 0}, "on_each_pair's_order": {"agree": 3, "disagree": 0}, "mean_difference": -0.0133, "mean_absolute_difference_as_percent_of_the_mean_size": 1.2, "mean_absolute_difference_in_changes_between_members_as_percent_of_their_mean_size": 10.0}}}, {"quantity": "the adiabatic ionisation energy, in eV", "methods_and_checks": ["Single points in PySCF, in a triple-zeta basis with diffuse functions (quadruple zeta for CCSD(T)), on ωB97X-D3(BJ) structures, with a shared spin–orbit shift and, unless the value is vertical, zero-point energy. A member may never have been made. Each ion has the lowest form that any start reached. Other isomers weren't searched for, and may lie lower. The check that follows covers only the members that are marked as within it. On 23 measured adiabatic ionisation energies of transition metals' compounds (small oxides, carbonyls, Cp compounds and three monofluorides), ωB97M-V is off by a mean of 0.22 eV (2.9%), which passes the limit of 5% that was set beforehand, as do its trends."], "members": [{"member": "IrMe2", "ωB97M-V": 7.9, "PBE0-D3(BJ)": 7.82, "r²SCAN-D4": 7.8, "B2GP-PLYP-D3(BJ)": 7.92, "CCSD(T)": 7.94}, {"member": "IrMeF", "note": "IrMeF has 1 further Ir–H contact at a bonding distance (1.93 Å). IrMeF⁺ has 1 stretched or broken C–H bond (2.25 Å) and 1 new Ir–H contact at a bonding distance (1.80 Å). So this value isn't comparable with an intact ion's. The quartet of IrMeF lies too close to its doublet to be sure of its spin.", "ωB97M-V": 8.71, "PBE0-D3(BJ)": 8.59, "r²SCAN-D4": 8.33, "B2GP-PLYP-D3(BJ)": 8.33, "CCSD(T)": 8.41}, {"member": "IrF2", "ωB97M-V": 10.7, "PBE0-D3(BJ)": 10.46, "r²SCAN-D4": 10.11, "B2GP-PLYP-D3(BJ)": 10.56, "CCSD(T)": 10.53}], "agreement": {"margin": 0.05, "all methods": {"on_each_member's_sign": {"agree": 3, "disagree": 0}, "on_each_pair's_order": {"agree": 3, "disagree": 0}}, "PBE0-D3(BJ) against ωB97M-V": {"on_each_member's_sign": {"agree": 3, "disagree": 0}, "on_each_pair's_order": {"agree": 3, "disagree": 0}, "mean_difference": -0.147, "mean_absolute_difference_as_percent_of_the_mean_size": 1.6, "mean_absolute_difference_in_changes_between_members_as_percent_of_their_mean_size": 5.7}, "r²SCAN-D4 against ωB97M-V": {"on_each_member's_sign": {"agree": 3, "disagree": 0}, "on_each_pair's_order": {"agree": 3, "disagree": 0}, "mean_difference": -0.357, "mean_absolute_difference_as_percent_of_the_mean_size": 3.9, "mean_absolute_difference_in_changes_between_members_as_percent_of_their_mean_size": 17.5}, "B2GP-PLYP-D3(BJ) against ωB97M-V": {"on_each_member's_sign": {"agree": 3, "disagree": 0}, "on_each_pair's_order": {"agree": 3, "disagree": 0}, "mean_difference": -0.167, "mean_absolute_difference_as_percent_of_the_mean_size": 2.0, "mean_absolute_difference_in_changes_between_members_as_percent_of_their_mean_size": 14.3}, "CCSD(T) against ωB97M-V": {"on_each_member's_sign": {"agree": 3, "disagree": 0}, "on_each_pair's_order": {"agree": 3, "disagree": 0}, "mean_difference": -0.143, "mean_absolute_difference_as_percent_of_the_mean_size": 1.9, "mean_absolute_difference_in_changes_between_members_as_percent_of_their_mean_size": 12.1}}}, {"quantity": "the adiabatic electron affinity, in eV", "methods_and_checks": ["Single points in PySCF, in a triple-zeta basis with diffuse functions (quadruple zeta for CCSD(T)), on ωB97X-D3(BJ) structures, with a shared spin–orbit shift and, unless the value is vertical, zero-point energy. A member may never have been made. Each ion has the lowest form that any start reached. Other isomers weren't searched for, and may lie lower. The check that follows covers only the members that are marked as within it. On 36 measured adiabatic electron affinities of transition metals' compounds (mostly oxides and carbonyls, with only two halides), ωB97M-V is off by a mean of 0.20 eV (9.8%), which passes the limit of 12% that was set beforehand, as do its trends."], "members": [{"member": "IrMe2", "note": "The triplet of IrMe2⁻ lies too close to its singlet to be sure of its spin.", "ωB97M-V": 0.86, "PBE0-D3(BJ)": 0.92, "r²SCAN-D4": 1.0, "B2GP-PLYP-D3(BJ)": 1.13, "CCSD(T)": 1.18}, {"member": "IrMeF", "note": "IrMeF has 1 further Ir–H contact at a bonding distance (1.93 Å). IrMeF⁻ has 1 stretched or broken C–H bond (2.21 Å). So this value isn't comparable with an intact ion's. The methods disagree on the spin of IrMeF⁻: the triplet is lower in ωB97M-V, by up to 0.08 eV. The relaxed IrMeF⁻ is taken as the singlet in every method. ωB97M-V is 0.45 eV from CCSD(T) for this value, so the main value is unsure. Its own record has more doubts.", "ωB97M-V": 2.06, "PBE0-D3(BJ)": 2.13, "r²SCAN-D4": 2.29, "B2GP-PLYP-D3(BJ)": 2.52, "CCSD(T)": 2.52}, {"member": "IrF2", "note": "In r²SCAN-D4 the adiabatic affinity is above the vertical detachment energy, by up to 0.21 eV in electronic energy, which a method's own lowest structures and states couldn't give. These are single points on ωB97X-D3(BJ)'s, so at least one of the two values is poor there.", "ωB97M-V": 2.5, "PBE0-D3(BJ)": 2.55, "r²SCAN-D4": 2.8, "B2GP-PLYP-D3(BJ)": 2.72, "CCSD(T)": 2.78}], "agreement": {"margin": 0.05, "all methods": {"on_each_member's_sign": {"agree": 3, "disagree": 0}, "on_each_pair's_order": {"agree": 3, "disagree": 0}}, "PBE0-D3(BJ) against ωB97M-V": {"on_each_member's_sign": {"agree": 3, "disagree": 0}, "on_each_pair's_order": {"agree": 3, "disagree": 0}, "mean_difference": 0.06, "mean_absolute_difference_as_percent_of_the_mean_size": 3.3, "mean_absolute_difference_in_changes_between_members_as_percent_of_their_mean_size": 1.2}, "r²SCAN-D4 against ωB97M-V": {"on_each_member's_sign": {"agree": 3, "disagree": 0}, "on_each_pair's_order": {"agree": 3, "disagree": 0}, "mean_difference": 0.223, "mean_absolute_difference_as_percent_of_the_mean_size": 12.4, "mean_absolute_difference_in_changes_between_members_as_percent_of_their_mean_size": 9.8}, "B2GP-PLYP-D3(BJ) against ωB97M-V": {"on_each_member's_sign": {"agree": 3, "disagree": 0}, "on_each_pair's_order": {"agree": 3, "disagree": 0}, "mean_difference": 0.317, "mean_absolute_difference_as_percent_of_the_mean_size": 17.5, "mean_absolute_difference_in_changes_between_members_as_percent_of_their_mean_size": 14.6}, "CCSD(T) against ωB97M-V": {"on_each_member's_sign": {"agree": 3, "disagree": 0}, "on_each_pair's_order": {"agree": 3, "disagree": 0}, "mean_difference": 0.353, "mean_absolute_difference_as_percent_of_the_mean_size": 19.6, "mean_absolute_difference_in_changes_between_members_as_percent_of_their_mean_size": 11.0}}}, {"quantity": "the peak of the total cross section for ionisation by electrons, in Å²", "methods_and_checks": ["The binary-encounter-Bethe (BEB) model, on PySCF's Hartree–Fock orbitals with its threshold moved to DFT's ionisation energy, or on G₀W₀'s levels from ωB97X-D3(BJ). Both have core potentials beyond Ne. On 1 measured peak cross section of a transition metal's compound, BEB on Hartree–Fock's levels is off by 0.30 Å² (2.0%), but that is too few to judge."], "members": [{"member": "IrMe2", "BEB on Hartree–Fock's levels": 13.1, "BEB on G₀W₀'s levels": 15.0}, {"member": "IrMeF", "note": "IrMeF has 1 further Ir–H contact at a bonding distance (1.93 Å). The quartet of IrMeF lies too close to its doublet to be sure of its spin.", "BEB on Hartree–Fock's levels": 9.38, "BEB on G₀W₀'s levels": 11.2}, {"member": "IrF2", "BEB on Hartree–Fock's levels": 6.85, "BEB on G₀W₀'s levels": 8.43}], "agreement": {"BEB on G₀W₀'s levels against BEB on Hartree–Fock's levels": {"on_each_member's_sign": {"agree": 3, "disagree": 0}, "on_each_pair's_order": {"agree": 3, "disagree": 0}, "mean_difference": 1.77, "mean_absolute_difference_as_percent_of_the_mean_size": 18.1, "mean_absolute_difference_in_changes_between_members_as_percent_of_their_mean_size": 5.1}}}, {"quantity": "the mean static electronic polarisability, in Å³", "methods_and_checks": ["ωB97M-V without its VV10 term, in PySCF, with all electrons in x2c-TZVPPall and diffuse functions. The polarisability is the electronic part alone, from the dipole in small static fields. The check that follows covers only the members that are marked as within it. On 16 measured polarisabilities (of hydrides, halides, three metallocenes and OsO4), ωB97M-V is off by a mean of 0.31 Å³ (3.6%), which passes the limit of 6% that was set beforehand, as do its trends."], "members": [{"member": "IrMe2", "ωB97M-V": 11.2}, {"member": "IrMeF", "note": "IrMeF has 1 further Ir–H contact at a bonding distance (1.93 Å). The quartet of IrMeF lies too close to its doublet to be sure of its spin.", "ωB97M-V": 8.14}, {"member": "IrF2", "ωB97M-V": 4.98}]}]}